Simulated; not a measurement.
{"formula": "SrSb2O6", "space_group": "P-31m", "property": "vacancy", "of": {"defect": "Sb vacancy", "charge": 0}, "method": {"name": "r²SCAN supercell, relaxed in a fixed cell", "program": "dft", "known_error": "In 25 pure metals the vacancy's energy was 0.3 eV from the measured one on average and up to 1.1 eV off, and five vacancies other than O's in compounds with a gap were 0.2 to 1.1 eV too low; no alloy or metallic compound was checked, and of magnetic compounds only two oxides, whose O vacancies were 0.3 and 0.9 eV too high."}, "notes": ["It is in a supercell of 72 atoms that repeats every 10.6 Å.", "In the compound the chemical potential of Sb is at most its element's, and wherever it is lower, the vacancy costs less by as much.", "Only the neutral defect was calculated, though in a crystal with a gap a charged one may cost less.", "The values leave out spin–orbit coupling.", "The remaining notes are on the crystal's structure and ground state.", "The gap in r²SCAN is typically 20 to 30% too narrow, by our tests."], "structure": {"cell": {"a": 5.291, "c": 5.397}, "sites": [["Sr", "1a", 0, 0, 0], ["Sb", "2d", "1/3", "2/3", 0.5], ["O", "6k", 0.3771, 0, 0.2951]], "relaxed_in": "r²SCAN", "starting_structure": "a measured one from the Crystallography Open Database"}, "values": {"formation_energy_with_its_atom_put_in_its_element_eV": 11.58, "the_same_with_no_atom_moved_eV": 13.76, "element_as": "rhombohedral Sb (space group R-3m)", "change_of_net_moment_muB": 1.0}, "ground_state": {"method": "r²SCAN", "program": "dft", "energy_above_hull_meV_per_atom": 0, "magnetic_order": "none"}, "notes_on_the_results": {"notes": ["Relaxing moves the nearest atoms: 6 O by between 0.79 Å inwards and 0.15 Å outwards. That counts only the distance from the site, and the whole move is up to 1.77 Å. The distances that shorten by 0.4 Å or more, to under 3.6 Å, are 2 O–O from 2.88 to 1.35 Å, 1 O–Sr from 3.66 to 3.24 Å, 1 O–Sr from 4.89 to 3.42 Å, 1 O–Sb from 3.81 to 3.14 Å, 1 O–Sb from 4.63 to 3.31 Å, 1 O–O from 2.88 to 2.23 Å and 3 more, which may include new bonds.", "The crystal's gap in r²SCAN is 3.73 eV, and the vacancy leaves 10.0 electrons in it, about 0.8 eV above the valence band (from 0.5 to 1.0 eV in this cell), and 1.0 empty states in it, about 1.9 eV above the valence band. Further filled levels lie up to about 0.3 eV above the valence band.", "A learned potential (PET-OMat) gave DFT its first guess. It also pushed the atoms around this vacancy to look for other minima, and the lowest that it reached in that way led DFT to the form that counts. Such a search can miss a still lower one. Six further starting structures for DFT had a new bond or two between the vacancy's anions. Those gave no clearly lower form. Also relaxed: the same site from a starting structure with bonded anions, 0.68 eV higher (its largest move is O's 0.92 Å, its shortest new contact is O–O at 1.31 Å and its highest filled level lies about 0.8 eV above the valence band); the same site from a starting structure with bonded anions, 0.86 eV higher (its largest move is O's 1.48 Å, its shortest new contact is O–O at 1.31 Å and its highest filled level lies about 1.5 eV above the valence band); the same site from a starting structure with bonded anions, 1.59 eV higher (its largest move is O's 1.56 Å, its shortest new contact is O–O at 1.19 Å and its highest filled level lies about 1.4 eV above the valence band); the same site from a starting structure with bonded anions, 1.70 eV higher; the same site from the undistorted crystal, 1.84 eV higher; the same site from a starting structure with bonded anions, 2.10 eV higher."]}, "run_times": {"this_property": ["The learned potential PET-OMat, relaxations of a supercell with a vacancy (71 atoms, 1 defect position): 99 s on 16 vCPUs (AMD EPYC).", "r²SCAN relaxation in a fixed cell, 17 runs (2×2×2 k-mesh): from 31 s (71 atoms, 9 steps) to 2.8 min (71 atoms, spin-polarised, 15 steps) on 16 vCPUs (AMD EPYC), summing to 21 min.", "r²SCAN single point, 20 runs (71 atoms, spin-polarised): from 17 s (2×2×2 k-mesh) to 1.9 min (3×3×3 k-mesh) on 16 vCPUs (AMD EPYC), summing to 15 min.", "r²SCAN single point (9 atoms, 6×6×6 k-mesh): 8 s on 4 vCPUs (AMD EPYC).", "Together these used 10 vCPU-hours.", "Its runs, timed or not, include those on the perfect crystal, but not any shared ones behind its element's energy."]}}